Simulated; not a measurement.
{"formula": "PdAuBi", "space_group": "I4mm", "property": "band gap", "method": {"name": "HSE06, without phonons or spin–orbit coupling, but for the values that name the coupling", "program": "dft", "known_error": "In our tests HSE06 closed several narrow gaps, of up to 0.3 eV, and an optical one of 0.75 eV. A zero can also be false where the real crystal has a lower symmetry."}, "values": {"band_gap_eV": 0.0, "band_gap_with_spin_orbit_eV": 0.0}, "structure": {"cell": {"a": 3.703, "c": 8.791}, "sites": [["Pd", "2a", 0, 0, 0], ["Au", "2a", 0, 0, 0.3366], ["Bi", "2a", 0, 0, 0.6594]], "relaxed_in": "r²SCAN", "starting_structure": "a calculated one from the Alexandria database"}, "ground_state": {"method": "r²SCAN", "program": "dft", "energy_above_hull_meV_per_atom": 111, "band_gap_eV": 0.0, "band_gap_with_spin_orbit_eV": 0.0, "magnetic_order": "none"}, "notes_on_the_results": {"notes": ["When HSE06 is made self-consistent with spin–orbit coupling, there is still no gap.", "The remaining notes are on the crystal's structure and ground state.", "Another structure of this formula, one from Alexandria in space group Cmcm, lies 60 meV per atom below the crystal."]}, "run_times": {"this_property": ["HSE06 single point with band energies (3 atoms, 243 k-points, bands at 9 k-points): 9 s on 16 vCPUs (Intel Xeon).", "r²SCAN+SOC single point with band energies (3 atoms, 512 k-points, with a search for the band edges over many further k-points): 40 s on 4 vCPUs (Intel Xeon).", "HSE06+SOC single point with band energies (3 atoms, 243 k-points, bands at 5 k-points): 2.1 min on 16 vCPUs (Intel Xeon).", "Together these used 39 vCPU-minutes."]}}